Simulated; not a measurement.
{"formula": "AgNiIrF6", "space_group": "P-31c", "property": "magnetic ground state among collinear orders", "method": {"name": "r²SCAN+U (U = 2.4 eV on Ni)", "program": "dft", "known_error": "On oxides and halides with a U in our tests, it told rightly whether a magnet has a net moment or is an antiferromagnet in 158 of 184, missed measured ordered moments by 0.3 μB on average, and gave an order to 10 of 11 that really have none. Its competing phases and elements may have used one too. Put on one zero, their energies agreed within 0.13 meV per atom in nine of ten, but about one magnetic run in fifty ended in another state."}, "notes": ["The moments are spins alone, and a site's is that within a sphere whose radius is about 0.4 of its atom's shortest bond.", "The values with spin–orbit coupling rest on a further run, with no atom moved and the spins started along c. All the others leave it out.", "In our tests on five chlorides and bromides, the gap in r²SCAN with a U was up to 1.5 eV too narrow. We have tested no fluoride, whose gap may be several eV too narrow.", "With spin–orbit coupling a gap in r²SCAN+U is usually too narrow, so it needn't be nearer the real one than the gap without."], "caution": "Some of these results are doubtful; see the notes after them.", "values": {"magnetic_order": "antiferromagnetic", "kind_of_order_is_decided_in_this_method": false, "net_moment_μB_per_formula_unit": 0.0, "site_moments_μB": {"Ni": [1.75, -1.75]}, "with_spin_orbit": {"sizes_of_spin_moments_μB": {"Ni": 1.74}}, "without_it_on_the_same_k_points": {"sizes_of_spin_moments_μB": {"Ni": 1.75}}, "list_of_orders": [{"order": "spins opposed in 2/3 of the Ni–Ni pairs at 5.33 Å and 2/3 at 6.03 Å", "energy_meV_per_magnetic_atom": -0.3}, {"order": "spins opposed in 2/3 of the Ni–Ni pairs at 5.33 Å and half at 6.03 Å", "energy_meV_per_magnetic_atom": -0.2}, {"order": "spins opposed in 2/3 of the Ni–Ni pairs at 5.33 Å and 1/3 at 6.03 Å", "energy_meV_per_magnetic_atom": -0.2}, {"order": "the ground state's order (spins opposed in none of the Ni–Ni pairs at 5.33 Å and all at 6.03 Å)", "energy_meV_per_magnetic_atom": -0.2}, {"order": "parallel spins", "energy_meV_per_magnetic_atom": 0}]}, "structure": {"cell": {"a": 5.334, "c": 10.361}, "sites": [["Ag", "2b", 0, 0, 0], ["Ni", "2c", "1/3", "2/3", 0.25], ["Ir", "2d", "2/3", "1/3", 0.25], ["F", "12i", -0.0001, 0.3557, 0.6482]], "relaxed_in": "r²SCAN+U (U = 2.4 eV on Ni)", "starting_structure": "a calculated one from the Alexandria database"}, "ground_state": {"method": "r²SCAN+U", "program": "dft", "energy_above_hull_meV_per_atom": 51}, "notes_on_the_results": {"notes": ["By their coarse meshes of k-points, the list's energies can be several meV off.", "The lowest orders that were compared lie within 1 meV per magnetic atom of each other, so in this method the crystal would order only below about 10 K, if at all, unless other pairs of spins couple more strongly.", "The magnetic order is undecided, since the lowest states are too close to rank with confidence. One of them has a net moment of 2.0 μB per formula unit, and the values are for another. Spins are parallel out to 5.33 Å, and opposed in all of the Ni–Ni pairs at 6.03 Å and in all at 8.05 Å. The spins form alternating (001) layers, 5.2 Å apart.", "This is the lowest state found from seven collinear starts. The list's distances and energies, per Ni, are from rougher runs with fewer k-points, on the structure relaxed from parallel spins. With the full k-points, and relaxed only where that promised a gain, this state lies 0.2 meV per Ni below parallel spins. Relaxing this order promised next to no gain, so its structure is the one to which the parallel start relaxed. The order that is lowest in the list has no final run to set against this one, so the pattern of the opposed spins is in doubt. The gap depends on the order: in r²SCAN+U and on the same k-points, another state, with a net moment of 2.0 μB per formula unit, has a gap that is 0.05 eV narrower. The list leaves out further states, from −0.1 up."]}}